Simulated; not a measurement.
{"step": "Rh(CH2CHCH2)* → Rh* + CH2CHCH2*", "face": "MnP-type RhSi(011)", "about": "Part of a network of reactions for the thermal atomic layer deposition of RhSi on itself. The slab was cut from the crystal at rev-vdW-DF2's lattice (a = 5.570, b = 3.107, c = 6.393 Å), and is 7.0 Å thick, with its lowest 50% of atoms held and Si outermost. In rev-vdW-DF2 it had the lowest surface energy of 38 endings of 9 low-index faces that aren't polar, each in its smallest cell, at chemical potentials midway between those of the film's equilibria with its two neighbouring solids. In rev-vdW-DF2's tests of this slab with Cl, CO and an adatom, a finer k-mesh than the energies' moved an energy of adsorption by up to 0.02 eV (1.2%), and more held layers by 0.05 eV (3.8%), where the percentages are of those energies' mean size. The film is taken to be this form of the crystal, though it may grow in another, or be amorphous.", "method": "Plane-wave PAW DFT in our DFT code. rev-vdW-DF2 made the structures and vibrations, from starts that learned potentials proposed, and r²SCAN+rVV10, optB88-vdW and RPBE are single points on those structures. optB88-vdW is close kin to rev-vdW-DF2, so their agreement shows little, and RPBE has no dispersion, so it binds large fragments too weakly. A star marks what is adsorbed. Each fragment is alone in its cell on a clean face, where a film that grows is crowded and rough. Energies are electronic, with no zero-point energy unless they say so. The slab is Rh48Si48, with its lowest 48 atoms held, in a cell of 1.58 nm² by 25 Å, with a dipole correction. Its k-mesh is 2×2 shifted for structures and 2×2 shifted for energies, which are extrapolated from a Gaussian smearing of 0.2 eV. Each energy had a search for lower electronic states. rev-vdW-DF2's also tested for a magnet, and the other methods have spin only where it found one. Wavenumbers are with the slab held still, so by the reduced mass the stretch of a bond to one of its atoms is too low, by up to about half where that atom is much the lighter. Reactants and products are each at their lowest found, and apart, from runs that aren't among those timed here. Atoms count as bonded within 1.22 times the sum of their covalent radii plus 0.1 Å, and hollows of different stacking aren't told apart.", "search": "The learned potential PET-MAD began 32 scans, and refined the lowest, which it also tried at 24 other places. Another learned potential climbed from 32 copies of the lowest tops. DFT tried 2 of the lowest paths, and a lower one may exist. Moves between sites and conformers are taken to be faster than the step. One calculator jumped between all these structures, which is the likely cause of any warning on its trajectory's energy.", "known_errors": ["Against 15 barriers of small molecules on Ru, Rh, Ir and NiAl, derived from measurements (three are those of functionals that match molecular beams, one of them RPBE), the mean absolute error was 0.41 eV (46% of the mean size) in rev-vdW-DF2, 0.50 (55%) in r²SCAN+rVV10, 0.35 (39%) in optB88-vdW and 0.16 (18%) in RPBE. On average rev-vdW-DF2 put the 7 from the gas 0.56 eV (77%) too low, the 5 splittings on the surface 0.29 eV (31%) too low and the 3 recombinations 0.28 eV (22%) too high. In rev-vdW-DF2, 29 differences between them of over 0.2 eV (0.87 on average) were 58% off, and 86% had the right sign. So rev-vdW-DF2 missed our pass mark (0.2 eV and 25%, with differences under 50% off and 85% right in sign). RPBE met it. Trends between faces are barely tested. No measured case had a halogen, a precursor or a large ligand, or was on Mo or a silicide.", "In all 26 whole reactions that were checked against tabulated enthalpies (of metal halides, carbonyls and RuO₄), all four methods put the way from the gaseous precursor to the film too far uphill, by a mean 1.6 to 1.9 eV a molecule (47% to 57% of the mean size). Their spread doesn't show this error, and how it's shared among the steps is unknown.", "A random 162 steps were searched again on PET-MAD alone, about three times as hard and from another seed. In rev-vdW-DF2 its top was over 0.1 eV lower (about 14% of a typical barrier) in 24, and that much higher in 11. Only 10 of the lower ones were converged saddles that lead to the products, and those were at most 0.5 eV lower.", "As a test of the program alone, VASP made r²SCAN+rVV10 single points on the same structures for 1099 steps of smaller fragments without spin. Its barriers differed from our DFT code's by a mean 0.004 eV (0.6% of their mean size), and by at most 0.03."], "outcome": "In DFT a rough band between a minimum of the reactants and one of the products showed no saddle above both, so the top is the highest minimum on it.", "top_above_the_reactants_eV": {"rev-vdW-DF2": 1.04, "r²SCAN+rVV10": 1.14, "optB88-vdW": 0.99, "RPBE": 1.18, "range": "0.19 eV, 17% of their mean size (0.15 eV without RPBE)"}, "reaction_energy_eV": {"rev-vdW-DF2": 0.77, "r²SCAN+rVV10": 0.86, "optB88-vdW": 0.7, "RPBE": 0.77, "range": "0.16 eV, 21% of their mean size (0.16 eV without RPBE)", "signs": "agree"}, "rates": {"about": "By transition-state theory, at kT/h over the highest in free energy of the top and the two sides, with no tunnelling, diffusion or count of equivalent paths. Where two fragments meet, a constant is per site, and is to be multiplied by both coverages. The adsorbate's atoms vibrate harmonically on a rigid slab, with imaginary modes and those under 50 cm⁻¹ raised to that, which understates the entropy of what is loosely bound.", "°C": [200, 300, 400], "forward": {"rev-vdW-DF2_zero_point_change_to_the_top_eV": -0.04, "rev-vdW-DF2_prefactor_over_the_top_at_300_°C_per_s": "3.7e+12", "log10_rate_constant_per_s": {"rev-vdW-DF2": [1.8, 3.8, 5.1], "r²SCAN+rVV10": [0.7, 2.9, 4.4], "optB88-vdW": [2.4, 4.2, 5.5], "RPBE": [0.3, 2.5, 4.1], "range": [2.1, 1.7, 1.4], "range_without_RPBE": [1.7, 1.3, 1.1]}}, "backward": {"rev-vdW-DF2_zero_point_change_to_the_top_eV": -0.02, "rev-vdW-DF2_prefactor_over_the_top_at_300_°C_per_s": "7.1e+12", "log10_rate_constant_per_s": {"rev-vdW-DF2": [10.1, 10.7, 11.0], "r²SCAN+rVV10": [9.9, 10.5, 10.9], "optB88-vdW": [9.9, 10.5, 10.9], "RPBE": [8.6, 9.4, 10.0], "range": [1.5, 1.3, 1.0], "range_without_RPBE": [0.2, 0.2, 0.1]}}}, "in_rev-vdW-DF2": {"apart": {"Rh(CH2CHCH2)*": "Rh to 4 Rh and 2 Si", "Rh*": "Rh to 4 Rh and 2 Si", "CH2CHCH2*": "C to 1 Si (×2)"}, "along_the_path": {"before": {"eV_against_the_top_on_the_structures_mesh": -0.48, "parting_Rh1–C7_Å": 2.15, "bonded": "Rh to 3 Rh and 2 Si; C to 1 Si"}, "top": {"eV_against_the_top_on_the_structures_mesh": 0.0, "parting_Rh1–C7_Å": 3.56, "bonded": "Rh to 4 Rh and 2 Si; C to 1 Si (×2); C to 1 Rh"}, "after": {"eV_against_the_top_on_the_structures_mesh": 0.0, "parting_Rh1–C7_Å": 3.56, "bonded": "Rh to 4 Rh and 2 Si; C to 1 Si (×2); C to 1 Rh"}}, "at_the_top": {"bonds_to_the_slab_Å": {"Rh1–Si(s)": [2.26, 2.31], "Rh1–Rh(s)": [2.61, 2.75, 2.83, 2.91], "C2–Si(s)": [1.94], "C5–Rh(s)": [2.4], "C7–Si(s)": [2.01]}, "own_bonds_Å": {"C2–H3": 1.1, "C2–H4": 1.1, "C2–C5": 1.48, "C5–H6": 1.1, "C5–C7": 1.47, "C7–H8": 1.1, "C7–H9": 1.1}, "bader_charge_e": -1.62, "bader_charges_e": {"Rh1": -0.65, "C2": -0.58, "H3": 0.03, "H4": 0.04, "C5": -0.09, "H6": 0.06, "C7": -0.49, "H8": 0.03, "H9": 0.04}, "work_function_eV": {"clean": 4.84, "with_it": 4.43}, "d_band_centre_of_the_bonded_atoms_when_clean_eV": -2.06, "largest_move_of_a_slab_atom_Å": 0.59, "wavenumbers_cm-1": "97 122 133 150 165 181 235 398 440 523 667 696 727 892 949 993 1019 1120 1176 1320 1388 1397 2949 2959 3004 3028 3033", "structure_Å": "Rh1 0.00 0.00 0.82; C2 -0.99 4.50 2.01; H3 -0.29 4.03 2.71; H4 -1.17 5.55 2.29; C5 -2.22 3.73 1.76; H6 -3.15 4.30 1.65; C7 -2.33 2.32 2.17; H8 -1.64 2.04 2.98; H9 -3.36 2.01 2.38; Si(s) 0.15 -0.05 -1.48; Rh(s) 0.26 2.32 -0.78; Rh(s) 0.84 -2.28 -0.79; Rh(s) -1.81 -1.28 -0.54; Rh(s) 2.40 0.36 -0.49; Si(s) -1.82 1.31 0.52; Si(s) -0.30 4.48 0.20; Rh(s) -2.39 3.33 -0.60"}}, "run_times": ["a search for a fragment's poses with the learned potential PET-MAD (105 atoms): 598 s on 16 vCPUs (AMD EPYC).", "a search for a step's saddles with the learned potential PET-MAD (105 atoms): 1,664 s on 16 vCPUs (AMD EPYC).", "rev-vdW-DF2 search for a saddle and its ends in our DFT code, with the learned potential PET-MAD choosing the steps, 2 runs (105 atoms): 1,079 to 3,543 s each on 16 vCPUs (Intel Xeon).", "rev-vdW-DF2 relaxation of a slab in our DFT code (96 atoms): 34 s on 16 vCPUs (AMD EPYC).", "rev-vdW-DF2 single point on a slab in our DFT code, with a search for lower electronic states, 3 runs (96 to 105 atoms): 30 to 998 s each on 16 vCPUs (AMD EPYC, Intel Xeon).", "r²SCAN+rVV10 single point on a slab in our DFT code, with a search for lower electronic states, 2 runs (96 to 105 atoms): 138 to 334 s each on 16 vCPUs (AMD EPYC, Intel Xeon).", "optB88-vdW single point on a slab in our DFT code, with a search for lower electronic states, 2 runs (96 to 105 atoms): 26 to 47 s each on 16 vCPUs (AMD EPYC).", "RPBE single point on a slab in our DFT code, with a search for lower electronic states, 2 runs (96 to 105 atoms): 19 to 70 s each on 16 vCPUs (AMD EPYC, Intel Xeon).", "searches for saddles and their ends with a learned potential, and not DFT (105 atoms): 51 s on one shared H100.", "rev-vdW-DF2 force constants of an adsorbate by finite differences in our DFT code, 2 runs (105 atoms): 2,192 to 2,221 s each on 16 vCPUs (Intel Xeon)."]}